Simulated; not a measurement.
{"formula": "Y3RhAu2In3", "space_group": "P-62m", "property": "electron–phonon coupling and superconductivity", "method": {"name": "Harmonic phonons and their coupling to the electrons by linear response in PBEsol, with spin–orbit coupling, and then the isotropic Eliashberg equations, with an assumed μ* of 0.13, the conventional value (arXiv:cond-mat/9604124), which we take at the phonons' root mean square energy", "program": "dft", "known_error": "In our tests on 11 heavy superconductors it gave 0.4 to 3.4 times the measured transition temperatures, and typically 0.8 times."}, "notes": ["The mesh of phonons stands for a supercell 12 Å wide. The electrons' smearing of 0.4 eV, with which the phonons were calculated, can hide a weak charge-density wave. For the sums over the Fermi surface, the phonons and their coupling were interpolated onto a much denser mesh.", "Our own script gets the gap at 0 K, which is Δ and not 2Δ, from the isotropic transition by Mitrović's fit, the coherence length from that gap, and the penetration depth from λ and the plasma energy, as means over directions for a crystal without defects.", "It's in PBEsol since we don't run r²SCAN's linear response with spin–orbit coupling."], "caution": "Some of these results are doubtful; see the notes after them.", "structure": {"cell": {"a": 7.698, "c": 3.895}, "sites": [["Y", "3f", 0.4018, 0, 0], ["Rh", "1a", 0, 0, 0], ["Au", "2d", "1/3", "2/3", 0.5], ["In", "3g", 0.7478, 0, 0.5]], "relaxed_in": "r²SCAN", "starting_structure": "a calculated one from the Open Quantum Materials Database"}, "values": {"electron_phonon_coupling_lambda": 0.48, "lambda_by_the_element_that_moves": {"Y": 0.12, "Rh": 0.08, "Au": 0.11, "In": 0.17}, "three_lowest_branches_share_of_lambda_percent": 42, "most_strongly_coupled_share_of_the_zone_that_gives_half_of_lambda_percent": 34, "superconducting_temperature_K": 0.46, "superconducting_temperature_at_other_mu_star_K": {"0.10": 0.85, "0.16": 0.22}, "superconducting_temperature_anisotropic_K": 0.84, "superconducting_temperature_by_mcmillans_formula_K": 0.57, "superconducting_temperature_by_allen_and_dynes_formula_K": 0.58, "superconducting_gap_meV": 0.07, "london_penetration_depth_nm": 71, "coherence_length_nm": 790, "sommerfeld_coefficient_with_phonon_enhancement_mJ_per_K2_per_mol_of_formula_units": 19, "states_of_both_spins_at_fermi_level_per_eV_per_atom": 0.62, "plasma_energy_eV": 3.4, "root_mean_square_fermi_speed_1e6_m_per_s": 0.39, "coupling_weighted_logarithmic_mean_phonon_energy_meV": 8.5, "coupling_weighted_root_mean_square_phonon_energy_meV": 12, "lambda_times_mean_square_phonon_energy_meV2": 67, "phonon_energy_below_which_half_of_lambda_lies_meV": 9.5, "highest_phonon_energy_meV": 25}, "ground_state": {"method": "r²SCAN", "program": "dft", "energy_above_hull_meV_per_atom": 0, "magnetic_order": "none"}, "notes_on_the_results": {"notes": ["The values aren't for the structure given, but for the one to which it relaxes again in PBEsol without spin–orbit coupling, where its volume is 2.7% smaller.", "The anisotropic transition temperature is from equations that let the gap vary over the Fermi surface, and follow the density of states away from the Fermi level. At a quarter of that temperature, the middle 90% of the states at the Fermi level have gaps of 0.058 to 0.187 meV, a spread of 144% of their mean. With a transition under 1 K, that spread is unsure, and isn't among the values.", "With an eighth of the points on the mesh for the Fermi surface, λ comes out 2% lower, and the transition within 0.1 K. The full mesh's density of states is within 3% of the converged one. The phonons' own mesh wasn't refined. At q = (0, 0, 0.5) and q = (0.5, 0, 0.5) in the reciprocal axes of the cell that is given, where a distortion would double the primitive cell, the phonons are merely interpolated, so an instability there could be missed. Correcting the interpolated phonons on a finer mesh of k-points moves λ by an estimated 17%, so it is rougher than usual."]}, "run_times": {"this_property": ["PBEsol single point, 2 runs (9 atoms): 5 s (54 k-points) and 24 s (637 k-points) on 4 vCPUs (Intel Xeon).", "PBEsol relaxation (9 atoms, 250 k-points, 6 steps): 15 s on 4 vCPUs (Intel Xeon).", "PBEsol+SOC DFPT electron–phonon coupling with its ground state, Boltzmann resistivity and Eliashberg equations (9 atoms, 324 k-points, 12-point q-mesh, 6,144-point fine k- and q-mesh): 57 min on 60 vCPUs (Intel Xeon).", "Together these used 57 vCPU-hours."]}}